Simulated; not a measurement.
{"formula": "CaAcOsO6", "space_group": "P312", "property": "Bader charges", "method": {"name": "r²SCAN, with Bader's analysis of the density", "program": "our DFT code", "known_error": "In our tests on over 100 crystals, our DFT code's and VASP's mean charges of an element differed by 0.01 e in the median, and by about 0.3 e at most, in perchlorates, where our DFT code's match a calculation with all the electrons."}, "notes": ["A Bader charge is not an oxidation state: in a salt it's usually smaller, and in an alloy it also counts how the atoms share the space.", "Our own script averages the atoms' charges, and gives any maximum of the density on a bond between two like atoms of a non-metal or metalloid to those atoms.", "Electrons between the atoms, as in an electride, count as an atom's unless the density has a maximum there.", "The values leave out spin–orbit coupling.", "The remaining notes are on the crystal's structure and ground state.", "Without a U, r²SCAN can turn an insulating oxide or halide with moments into a metal.", "The magnetic orders were compared without spin–orbit coupling, which is strong on Os, and can change which is lowest.", "r²SCAN can give a metal moments that are too large, or that the real one lacks, and can choose the wrong order."], "caution": "The crystal's structure or ground state is in some doubt; see the notes after the results.", "structure": {"cell": {"a": 5.555, "c": 5.151}, "sites": [["Ca", "1a", 0, 0, 0], ["Ac", "1d", "1/3", "2/3", 0.5], ["Os", "1e", "2/3", "1/3", 0], ["O", "6l", 0.388, 0.0564, 0.7902]], "relaxed_in": "r²SCAN", "starting_structure": "a calculated one from the Alexandria database"}, "values": {"mean_charges_e": {"Ca": 1.58, "Ac": 2.39, "Os": 2.79, "O": -1.13}, "mean_basin_volumes_Å3": {"Ca": 11.6, "Ac": 23.4, "Os": 9.4, "O": 15.6}}, "ground_state": {"method": "r²SCAN", "program": "our DFT code", "energy_above_hull_meV_per_atom": 33, "magnetic_order": "ferromagnetic"}, "notes_on_the_results": {"notes": ["The remaining notes are on the crystal's structure and ground state.", "The Os ions lie on a symmetry axis and, by a rough count from the net moment, may have their d level partly filled. Uniform strains that split it led to no clearly lower state, but no run started from a Jahn–Teller distortion that alternates from ion to ion. So r²SCAN could have missed a gap that needs such a distortion, or an order of the orbitals or charges.", "Spin–orbit coupling takes the ground state's density of states at the Fermi level from 0.55 to 0.43 per eV per atom."]}, "run_times": {"this_property": ["Our DFT code, r²SCAN single point with Bader charges (9 atoms, 768 k-points, spin-polarised): 19 s on 16 vCPUs (AMD EPYC)."]}}